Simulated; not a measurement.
{"formula": "MgCrO4·5H2O", "space_group": "P-1", "property": "electronic permittivity and Born charges", "method": {"name": "HSE06 perturbation theory, with the ions held, on the structure from r²SCAN+rVV10", "program": "dft", "known_error": "In our tests of HSE06 on 19 crystals without moments, the electronic permittivity was typically 2% from the measured one, and at worst 35% too low, but no tested crystal was molecular or hydrogen-bonded."}, "notes": ["The indices and the reflectance, at normal incidence, hold well below the gap and above the vibrations, and the polarisability is by Clausius and Mossotti's relation. A single permittivity is a mean over directions, and the single index and the reflectance follow from the mean electronic permittivity. The principal indices are listed lowest first, and the birefringence is their spread.", "Tensors have x along a and y in the plane of a and b, and a Born tensor is that of the atom at its site's listed position, with a row for each direction of the field. An element's sites are numbered in the structure's order.", "The structure's stability wasn't tested in HSE06.", "The remaining notes are on the crystal's structure and ground state.", "In a chromate or an alkali metal's vanadate, the gap in r²SCAN+rVV10 can be too wide, as four were by 15 to 23% in our tests."], "structure": {"cell": {"a": 6.11, "b": 6.273, "c": 10.49, "alpha": 76.34, "beta": 82.02, "gamma": 71}, "sites": [["Mg", "1a", 0, 0, 0], ["Mg", "1g", 0, 0.5, 0.5], ["Cr", "2i", 0.3567, 0.0278, 0.7102], ["O", "2i", 0.0316, 0.2309, 0.4176], ["O", "2i", 0.1507, 0.1919, 0.0713], ["O", "2i", 0.1753, 0.7021, 0.1235], ["O", "2i", 0.1756, 0.2865, 0.6643], ["O", "2i", 0.2775, 0.9189, 0.8611], ["O", "2i", 0.3034, 0.5393, 0.4042], ["O", "2i", 0.3461, 0.4524, 0.8669], ["O", "2i", 0.3572, 0.8589, 0.614], ["O", "2i", 0.3804, 0.9514, 0.2934], ["H", "2i", 0.1038, 0.8147, 0.5907], ["H", "2i", 0.1072, 0.6607, 0.2113], ["H", "2i", 0.1669, 0.1252, 0.3793], ["H", "2i", 0.2251, 0.2948, 0.0091], ["H", "2i", 0.2503, 0.1125, 0.1441], ["H", "2i", 0.2698, 0.4432, 0.7939], ["H", "2i", 0.3434, 0.6552, 0.1312], ["H", "2i", 0.2945, 0.6155, 0.8715], ["H", "2i", 0.3441, 0.682, 0.3698], ["H", "2i", 0.4413, 0.4075, 0.3962]], "relaxed_in": "r²SCAN+rVV10", "starting_structure": "a measured one from the Crystallography Open Database"}, "values": {"electronic_permittivity": 2.5, "refractive_index": 1.58, "principal_refractive_indices": [1.558, 1.587, 1.596], "birefringence": 0.037, "reflectance_below_the_gap": 0.051, "electronic_polarisability_Å3_per_formula_unit": 14.7, "electronic_permittivity_tensor": [[2.54, 0, -0.03], [0, 2.52, 0.01], [-0.03, 0.01, 2.43]], "born_charges_e": [{"site": "Mg1", "mean": 2.27, "tensor": [[2.32, -0.08, -0.13], [0.08, 1.8, 0.04], [-0.67, 0.39, 2.7]]}, {"site": "Mg2", "mean": 2.36, "tensor": [[2.26, -0.22, 0.22], [-0.4, 2.49, -0.74], [0.09, -0.08, 2.33]]}, {"site": "Cr", "mean": 3.07, "tensor": [[3.21, 0.11, -0.04], [0, 3.05, 0.07], [-0.12, 0.12, 2.95]]}, {"site": "O1", "mean": -1.23, "tensor": [[-1.56, 0.28, 0.13], [-0.05, -1.14, -0.05], [-0.13, -0.11, -0.98]]}, {"site": "O2", "mean": -1.1, "tensor": [[-1.0, -0.04, -0.18], [-0.11, -0.95, 0.09], [0.05, 0.12, -1.35]]}, {"site": "O3", "mean": -1.07, "tensor": [[-1.28, 0.14, 0.06], [0.24, -0.95, -0.04], [0.13, 0.03, -0.98]]}, {"site": "O4", "mean": -1.44, "tensor": [[-1.07, 0.76, -0.29], [0.82, -2.3, 0.57], [-0.24, 0.4, -0.93]]}, {"site": "O5", "mean": -1.38, "tensor": [[-0.87, -0.13, 0.75], [-0.16, -0.85, 0.35], [0.83, 0.33, -2.41]]}, {"site": "O6", "mean": -1.22, "tensor": [[-1.06, -0.22, 0.15], [0.11, -1.57, 0.19], [0.11, -0.01, -1.02]]}, {"site": "O7", "mean": -1.02, "tensor": [[-1.0, -0.15, 0.12], [-0.15, -1.17, -0.04], [0.16, 0.14, -0.89]]}, {"site": "O8", "mean": -1.38, "tensor": [[-1.0, -0.51, -0.4], [-0.47, -1.94, -0.93], [-0.4, -0.98, -1.2]]}, {"site": "O9", "mean": -1.52, "tensor": [[-2.94, -0.06, 0.12], [-0.12, -0.84, 0.05], [0.1, 0.07, -0.8]]}, {"site": "H1", "mean": 0.69, "tensor": [[1.25, 0.18, 0.1], [0.45, 0.42, 0], [0.34, 0, 0.41]]}, {"site": "H2", "mean": 0.54, "tensor": [[0.67, -0.1, -0.2], [-0.21, 0.45, 0.16], [-0.14, 0.06, 0.51]]}, {"site": "H3", "mean": 0.64, "tensor": [[0.82, -0.65, -0.43], [-0.32, 0.55, 0.21], [-0.2, 0.17, 0.53]]}, {"site": "H4", "mean": 0.59, "tensor": [[0.38, 0.13, -0.26], [0.13, 0.53, -0.21], [-0.26, -0.23, 0.87]]}, {"site": "H5", "mean": 0.56, "tensor": [[0.53, -0.24, 0.56], [-0.09, 0.38, -0.12], [0.28, -0.17, 0.77]]}, {"site": "H6", "mean": 0.46, "tensor": [[0.39, 0.13, 0.05], [0.25, 0.6, 0.24], [0.05, 0.17, 0.4]]}, {"site": "H7", "mean": 0.61, "tensor": [[0.97, -0.16, 0.05], [-0.26, 0.48, -0.01], [0.04, -0.02, 0.37]]}, {"site": "H8", "mean": 0.57, "tensor": [[0.4, 0.2, -0.06], [0.15, 0.97, -0.01], [-0.15, -0.3, 0.34]]}, {"site": "H9", "mean": 0.65, "tensor": [[0.58, 0.61, -0.26], [0.32, 0.88, -0.23], [-0.06, -0.2, 0.5]]}, {"site": "H10", "mean": 0.65, "tensor": [[0.29, -0.12, 0], [-0.35, 1.26, 0.05], [-0.1, 0.25, 0.4]]}]}, "ground_state": {"method": "r²SCAN+rVV10", "program": "dft", "energy_above_hull_meV_per_atom": 0, "magnetic_order": "none"}, "run_times": {"this_property": ["HSE06 single point (42 atoms, 8 k-points): 23 s on 16 vCPUs (Intel Xeon).", "HSE06 DFPT permittivity and Born charges with their ground state (42 atoms, 8 k-points, further k-points of its own for the field's response): 1.9 min on 16 vCPUs (Intel Xeon).", "Together these used 36 vCPU-minutes."]}}